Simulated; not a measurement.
{"formula": "SrTb2O4", "space_group": "Pnma", "property": "orbital make-up of the electronic states", "method": {"name": "r²SCAN, with Löwdin's projections of the states", "program": "our DFT code", "known_error": "In our tests on 61 crystals, our DFT code and VASP agreed within 0.05 eV on a centre and 1 point on a share nine times in ten, but another choice of orbitals often changes a share by 10 to 60% of itself, and typically moves a centre by 0.1 eV, or by 0.3 for an early metal's d and 0.7 for a metal's p."}, "notes": ["Our DFT code projects the states on free atoms' orbitals, made orthogonal by Löwdin's method, and our own script averages over energy, so counts and shares are approximate.", "A shell's centre is the mean energy of the middle 80% of its filled states, over all its element's atoms, and its marks are the means around their 10% and 90% points. Its count includes its share of the bonds, so a formally empty shell has one too.", "What a shell has below the lowest energy that is counted, as in the 2s bands of N, O and F, is left out, so its count can be short.", "Energies are from the valence-band top, and states are counted down to −12 eV. A shell may have gaps between its marks, so its centre is a mean and needn't be a level. Weight in a distant band can pull a mark far out, and the centre too.", "The shares of the highest filled and the lowest empty state are means over any states that are degenerate with them. Those within 0.3 eV can differ, since a flatter band nearby can outweigh that state.", "The rest of the states lies in shells that aren't named, such as most elements' outer s, or in no orbital, as between the atoms. Most metals' empty p shells aren't projected on, so their neighbours' counts and shares take in part of that weight.", "The empty d shell of Sr is projected on for the shares, and not for the counts.", "The d shells of Sr and Tb are wide enough to take in part of the neighbours' states, so their weight in the filled states can be too high.", "The remaining notes are on the crystal's structure and ground state.", "Tb is calculated as trivalent, with its 4f electrons held in the core, so their moment and levels are left out. Its PAW file is pslibrary's, regenerated with an added f projector that was set by agreement with VASP.", "Tb's filled 4f level can really lie above the anions' bands, and narrow the gap greatly.", "The gap in r²SCAN is usually too narrow, unless a real 4f level lies inside it."], "structure": {"cell": {"a": 10.082, "b": 3.433, "c": 11.969}, "sites": [["Sr", "4c", 0.2486, 0.25, 0.1494], ["Tb", "4c", 0.0799, 0.25, 0.3885], ["Tb", "4c", 0.0756, 0.25, 0.8885], ["O", "4c", 0.0734, 0.25, 0.5784], ["O", "4c", 0.287, 0.25, 0.8229], ["O", "4c", 0.3722, 0.25, 0.5191], ["O", "4c", 0.4878, 0.25, 0.2837]], "relaxed_in": "r²SCAN", "starting_structure": "a measured one from the Crystallography Open Database"}, "values": {"filled_shells": {"Tb 5d": {"electrons_per_atom": 1.3, "centre_eV": -2.01, "lower_mark_eV": -2.8, "upper_mark_eV": -1.0}, "O 2p": {"electrons_per_atom": 5.0, "centre_eV": -1.39, "lower_mark_eV": -2.5, "upper_mark_eV": -0.4}}, "shares_within_0.3_eV_of_the_valence_band_top_percent": {"O 2p": 94, "Tb 5d": 2, "Sr 4d": 1, "the rest": 3}, "shares_within_0.3_eV_of_the_conduction_band_bottom_percent": {"Tb 5d": 49, "Sr 4d": 37, "O 2p": 10, "the rest": 4}, "shares_of_the_highest_filled_state_percent": {"O 2p": 97, "Tb 5d": 1, "the rest": 2}, "shares_of_the_lowest_empty_state_percent": {"Tb 5d": 48, "Sr 4d": 39, "O 2p": 9, "the rest": 4}}, "ground_state": {"method": "r²SCAN", "program": "our DFT code", "energy_above_hull_meV_per_atom": 0, "magnetic_order_without_4f_moments": "none"}, "run_times": {"this_property": ["Our DFT code, r²SCAN single point with density of states, 2 runs (28 atoms, 63 k-points, 480-point k-mesh for the density of states): 55 to 58 s each on 16 vCPUs (AMD EPYC).", "Of these, the runs added for the analysis of the shells (methods run: r²SCAN) used 15 vCPU-minutes.", "Of these, the runs added for the analysis of the band edges (methods run: r²SCAN) used 15 vCPU-minutes.", "A calculation may also rest on runs that weren't added for it."]}}